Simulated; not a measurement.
{"formula": "YBiO3", "space_group": "R3c", "property": "point defect", "of": {"defect": "Pb on Bi's site"}, "method": {"name": "HSE06 supercell at one k-point, with the atoms held where r²SCAN left them after a search in PBEsol, and corrected for its size", "program": "VASP 6.6.1, with our DFT code for the band gap and the permittivities, and pydefect 0.10.1 for the correction"}, "notes": ["Charges from +1 to −1 were calculated, in a supercell of 60 atoms whose images lie 10.5 Å apart. There, at one mean-value k-point, away from Γ, VASP relaxed nine defect structures with PBEsol, and then, with r²SCAN, the best at each charge that the defect held. A relaxation stops, often at its first step in the second functional, once it is predicted to gain under 4 meV more in the first or 8 meV in the second, and that gain is counted. One that runs out of steps may have up to 50 meV left. The size correction (after Kumagai and Oba) uses a static permittivity of 21 to 26 by axis.", "Spin–orbit coupling is left out, and could move a level in the 6p shell of Pb by half an eV or more, though hardly one in its 6s shell.", "Only the nearest neighbours are listed, so longer bonds may be left out.", "In such a compound of Bi, HSE06's gap may be too wide as well as too narrow, and the levels' depths err with it.", "The remaining notes are on the crystal's structure and ground state.", "With spin–orbit coupling a gap in r²SCAN is usually too narrow, so it needn't be nearer the real one than the gap without."], "caution": "Some of these results are doubtful; see the notes after them.", "structure": {"cell": {"a": 6.055, "c": 15.025}, "sites": [["Y", "6a", 0, 0, 0], ["Bi", "6a", 0, 0, 0.2119], ["O", "18b", 0.0464, 0.2907, 0.1118]], "relaxed_in": "r²SCAN", "starting_structure": "a calculated one from the Materials Project"}, "values": {"host_band_gap_eV": 4.3, "stable_charges": null, "transition_levels": [{"charges": "+1/-1", "above_valence_band_eV": null, "below_conduction_band_eV": null}]}, "ground_state": {"method": "r²SCAN", "program": "our DFT code", "energy_above_hull_meV_per_atom": 65, "magnetic_order": "none"}, "notes_on_the_results": {"notes": ["VASP then ran HSE06 on four of the defect's structures and on the perfect cell, with the atoms held. Those are the states that were stable in r²SCAN or might become so, and the hybrid hasn't tested any other charge. The valence-band top is the perfect cell's highest level, moved by r²SCAN's step from its k-point to the true top, and the gap of 4.3 eV is HSE06's by our DFT code. These values leave out spin–orbit coupling, which narrows the ground state's gap by 0.46 eV.", "The study in r²SCAN has these doubts. At a charge of +1, but for the move of the valence-band top to HSE06's, holes are bound hardly more deeply than in the perfect crystal, if at all, and may lie on the host. So that charge isn't counted. Whether a charge more positive than −1 is stable isn't known, since that turns on an energy that this method can't give. The hybrid ran only on its structures, so a level beside a charge of +1 isn't settled here either.", "As the Fermi level rises through the gap, the defect's charge seems to go from +1 to −1. (+1/−1) isn't settled, and came out 1.13 eV above the valence-band top and 3.17 eV below the conduction-band bottom. It takes more than one electron at once (negative U), and there the charge 0 lies 0.32 eV higher.", "Counting from the valence-band top, the study from r²SCAN's energies, in the same gap, has (+1/−1) at 1.24 eV. Not all of that study's levels are settled.", "At a charge of −1, it has 6 O at 2.47 to 2.65 Å, where Bi had 6 O at 2.22 to 2.64 Å. At a charge of +1, it has 6 O at 2.26 to 2.28 Å, where Bi had 6 O at 2.22 to 2.64 Å.", "The remaining notes are on the crystal's structure and ground state.", "Another structure of this formula, one built by analogy in space group C2/c, lies 14 meV per atom below the crystal.", "Without spin–orbit coupling, a wide gap in r²SCAN of an oxide of Bi is typically within about 10% of the measured edge of absorption."], "on_the_method": {"known_error": "Only two deep acceptors' levels were checked, which were 0.06 and 0.13 eV deeper than measured."}}, "run_times": {"this_property": ["Our DFT code, r²SCAN single point (10 atoms, 4×4×4 k-mesh): 9 s on 4 vCPUs (Intel Xeon Platinum 8488C).", "Our DFT code, HSE06 single point with band energies (10 atoms, 3×3×3 k-mesh, bands at 4 k-points): 24 s on 16 vCPUs (AMD EPYC).", "Our DFT code, r²SCAN single point with band energies (10 atoms, 5×5×5 k-mesh, bands at 4 k-points): 8 s on 4 vCPUs (AMD EPYC).", "Our DFT code, r²SCAN DFPT Γ-point phonons, permittivity and Born charges with their ground state (10 atoms, 4×4×4 k-mesh, further k-points of its own for the field's response): 20 s on 16 vCPUs (AMD EPYC).", "pydefect, finite-size charge corrections, 18 runs: 2 to 4 s each on 4 vCPUs (AMD EPYC), summing to 53 s.", "Its runs, timed or not, include those on the perfect crystal, and the semilocal search for the defect's structures."]}}